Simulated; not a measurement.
{"formula": "Cs2ZnGe3S8", "space_group": "P2_1/c", "property": "the band gap in LAK, TASK, mTASK or HLE17, semilocal stand-ins for a hybrid", "method": {"name": "a meta-GGA made for gaps, starting from the crystal as relaxed in r²SCAN+rVV10", "program": "VASP 6.6.1", "settings": {"functional": "TASK"}, "run_in": "TASK", "in_general": "Each meta-GGA is self-consistent on the ground state's structure and magnetic order, without spin–orbit coupling. Against measured gaps, our mean signed errors for s–p semiconductors and for insulators over 4.5 eV were: TASK +0.1 and −0.5 eV, mTASK +0.4 and +0.5, LAK −0.2 and −2.4, HLE17 −0.3 and −1.7, and r²SCAN −0.6 and −2.5. All were low for oxides with empty d shells, and TASK averaged −0.7 in oxides and fluorides. VASP gives the levels, and our own scripts find the band edges. Any check in GPAW calls Libxc through a wrapper of our own for LAK and HLE17, and makes some of its PAW files afresh."}, "structure": {"cell": {"a": 7.254, "b": 16.974, "c": 15.147, "beta": 125.58}, "sites": [["Cs", "4e", 0.1738, 0.0588, 0.3909], ["Cs", "4e", 0.2118, 0.6523, 0.4404], ["Zn", "4e", 0.1977, 0.1462, 0.7375], ["Ge", "4e", 0.3107, 0.6467, 0.7697], ["Ge", "4e", 0.4689, 0.0217, 0.1966], ["Ge", "4e", 0.4718, 0.6843, 0.207], ["S", "4e", 0.1984, 0.6453, 0.8757], ["S", "4e", 0.1578, 0.5433, 0.6508], ["S", "4e", 0.157, 0.7501, 0.1521], ["S", "4e", 0.3261, 0.0333, 0.8474], ["S", "4e", 0.317, 0.2358, 0.3357], ["S", "4e", 0.3515, 0.1417, 0.12], ["S", "4e", 0.3463, 0.5638, 0.1297], ["S", "4e", 0.32, 0.1483, 0.6264]], "relaxed_in": "r²SCAN+rVV10", "starting_structure": "a calculated one from the Open Quantum Materials Database"}, "values": {"band_gap_in_TASK_in_eV": 3.06, "excess_of_the_least_direct_gap_over_the_band_gap_in_TASK_in_eV": 0.08}, "notes_on_the_results": {"notes": ["Band gap in TASK, by VASP, on the structure that r²SCAN+rVV10 gave: 3.06 eV, indirect, from a point near k = (0.5, 0, −0.72) to Γ. The least direct gap is 3.15 eV, at Γ. Here k is in the reciprocal axes of the conventional cell.", "Band gap in r²SCAN+rVV10 itself, by our DFT code in the ground state: 2.41 eV, indirect, from a point near k = (0.5, 0, −0.72) to Γ."]}, "run_times": {"this_calculation": ["VASP, TASK ground state and band-edge search (56 atoms, 8 k-points): 2.8 h on 16 vCPUs (AMD EPYC)."]}}